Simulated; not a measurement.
{"formula": "La2RhAu3Zn4", "space_group": "P-4m2", "property": "relaxed structure and formation energy", "method": {"name": "r²SCAN", "program": "our DFT code", "known_error": "On alloys and other crystals with few anions or none in our tests, it missed measured formation enthalpies by 0.05 eV per atom and volumes by 1.5% on average. Its competing phases and elements may have used any of our builds. Put on one zero, their energies agreed within 0.13 meV per atom in nine of ten, but about one magnetic run in fifty ended in another state."}, "notes": ["The values with spin–orbit coupling rest on a further run, with no atom moved. All the others leave it out. In our tests on six compounds, our DFT code and VASP differed by 0.01 eV per atom on average in the coupling's effect on the formation energy.", "The hull is built from a list of measured and predicted phases of these elements, in the same method. Most of those were relaxed by a learned potential and then loosely by DFT, which in a few left the potential's cell as it was.", "In our tests the cohesive energies of 22 transition metals missed by 0.4 eV per atom on average, and a compound carries its elements' errors in proportion.", "The states at the Fermi level are averaged over about 0.1 eV.", "A label such as Au1 counts that element's sites, in the structure's order.", "The formation energy is relative to double hcp La, fcc Rh, fcc Au and hcp Zn.", "Our list of phases has no other structure of this formula, so none was compared."], "values": {"formation_energy_eV_per_atom": -0.602, "energy_above_hull_meV_per_atom": 50, "cohesive_energy_eV_per_atom": 3.55, "band_gap_eV": 0.0, "states_at_fermi_level_per_eV_per_atom": 0.53, "unenhanced_sommerfeld_coefficient_mJ_per_K2_per_mol_of_atoms": 1.24, "density_g_per_cm3": 10.24, "volume_Å3_per_atom": 20.0, "magnetic_order": "none", "formation_energy_with_spin_orbit_eV_per_atom": -0.622, "band_gap_with_spin_orbit_eV": 0.0, "states_at_fermi_level_with_spin_orbit_per_eV_per_atom": 0.52, "dimensions_of_bonding": 3, "is_polar": false, "nearest_neighbours_Å": {"Au–Zn": 2.54, "Rh–Zn": 2.54, "La–Zn": 3.27}, "neighbours": {"La": "8 Zn (4 at 3.27 and 4 at 3.55 Å), 6 Au (4 at 3.30 and 2 at 3.39 Å) and 2 Rh at 3.39 Å", "Rh": "4 Zn at 2.54 Å, 4 Au at 3.03 Å and 4 La at 3.39 Å [distorted cuboctahedron]", "Au1": "4 Zn at 2.54 Å, 4 Rh at 3.03 Å and 4 La at 3.39 Å [distorted cuboctahedron]", "Au2": "5 Zn (1 at 2.57 and 4 at 2.62 Å) and 4 La at 3.30 Å", "Zn1 and Zn2": "4 Au at 2.62 Å, 4 Zn at 3.03 Å and 4 La at 3.55 Å [distorted cuboctahedron]", "Zn3": "2 Rh at 2.54 Å, 3 Au (2 at 2.54 and 1 at 2.57 Å) and 4 La at 3.27 Å"}, "lowest_mixture_of_other_formulas": [{"formula": "LaAu2Zn", "space_group": "Pnma", "share_of_atoms": 0.378, "formation_energy_eV_per_atom": -0.727, "structure_is_by_analogy": true}, {"formula": "La3Au5Zn6", "space_group": "Immm", "share_of_atoms": 0.311, "formation_energy_eV_per_atom": -0.622, "structure_is_by_analogy": true}, {"formula": "LaRh2Zn3", "space_group": "P6/mmm", "share_of_atoms": 0.233, "formation_energy_eV_per_atom": -0.65, "structure_is_from": "our own calculations"}, {"formula": "Rh2Zn5", "space_group": "Pbam", "share_of_atoms": 0.078, "formation_energy_eV_per_atom": -0.411, "structure_is_by_analogy": true}], "energy_above_that_mixture_meV_per_atom": 50}, "structure": {"cell": {"a": 4.279, "c": 10.925}, "sites": [["La", "2g", 0, 0.5, 0.2407], ["Rh", "1a", 0, 0, 0], ["Au", "1b", 0.5, 0.5, 0], ["Au", "2g", 0, 0.5, 0.6387], ["Zn", "1c", 0.5, 0.5, 0.5], ["Zn", "1d", 0, 0, 0.5], ["Zn", "2g", 0, 0.5, 0.874]], "relaxed_in": "r²SCAN", "before_relaxation": {"source": "a calculated one from the Alexandria database", "space_group": "P-4m2", "cell": {"a": 4.291, "c": 11.139}, "sites": [["La", "2g", 0, 0.5, 0.2403], ["Rh", "1a", 0, 0, 0], ["Au", "1b", 0.5, 0.5, 0], ["Au", "2g", 0, 0.5, 0.641], ["Zn", "1c", 0.5, 0.5, 0.5], ["Zn", "1d", 0, 0, 0.5], ["Zn", "2g", 0, 0.5, 0.8727]]}}, "notes_on_the_results": {"notes": ["DFT reaches this structure both by itself and after a learned potential has taken the relaxation's first steps. No distortion of lower symmetry was looked for, except any that an order of spins or orbitals brings, so the crystal may be unstable against one.", "No lower state came from starting with parallel or opposed spins."]}, "run_times": {"relaxation_and_ground_state": ["The learned potential PET-MAD, first guess at the structure, which DFT may not use (10 atoms): 13 s on 4 vCPUs (AMD EPYC).", "Our DFT code, r²SCAN single point, 9 runs (10 atoms): from 11 s (50 k-points, spin-polarised) to 29 s (192 k-points, spin-polarised, light settings) on 4 vCPUs (AMD EPYC), summing to 2.9 min.", "Our DFT code, r²SCAN single point, 4 runs (20 atoms, spin-polarised, light settings): from 15 s (98 k-points) to 29 s (96 k-points) on 16 vCPUs, summing to 99 s.", "Our DFT code, r²SCAN relaxation, 3 runs (10 atoms, 196 k-points): from 7 s (2 steps) to 33 s (spin-polarised, 8 steps) on 16 vCPUs (AMD EPYC), summing to 69 s.", "Our DFT code, r²SCAN relaxation (10 atoms, 100 k-points, 4 steps): 21 s on 4 vCPUs (AMD EPYC).", "Our DFT code, r²SCAN single point with band energies (10 atoms, 256 k-points, bands at 121 k-points): 13 s on 16 vCPUs (AMD EPYC).", "Our DFT code, r²SCAN single point with density of states (10 atoms, 147 k-points, 1,176-point k-mesh for the density of states): 13 s on 16 vCPUs (AMD EPYC).", "Our DFT code, r²SCAN+SOC single point with density of states (10 atoms, 147 k-points, 1,176-point k-mesh for the density of states): 39 s on 16 vCPUs (AMD EPYC).", "Together these used 76 vCPU-minutes."]}}